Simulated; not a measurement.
{"formula": "Rb2O2", "space_group": "Cmce", "property": "refractive index and optical absorption", "method": {"name": "r²SCAN by independent particles, moved to HSE06's gap, without excitons, local fields, phonons or spin–orbit coupling", "program": "dft", "known_error": "In our tests on 54 crystals with direct gaps over 1.2 eV, it missed the refractive index measured below the gap by 3% on average, while Abbe numbers were about a quarter too high, and absorption near the edge was often only half the measured."}, "notes": ["Local fields, which are strong in a molecule or a molecular ion, would lower the index most along its bonds, and can halve the birefringence.", "The onsets share the error of HSE06's gap. In our tests on 150 semiconductors to which it gave 1 to 4 eV, HSE06 missed the measured gap by 0.3 eV on average, and was up to about 1 eV too narrow in ionic ones.", "The remaining notes are on the crystal's structure and ground state.", "The gap in r²SCAN is typically 20 to 30% too narrow, by our tests."], "values": {"refractive_index_at_long_wavelengths": 1.61, "electronic_permittivity": 2.61, "refractive_index_at_589_nm": 1.64, "refractive_index_at_589_nm_by_polarisation": {"along a": 1.59, "along b": 1.69, "along c": 1.64}, "birefringence_at_long_wavelengths": 0.095, "birefringence_at_589_nm": 0.106, "abbe_number": 29, "onset_of_direct_absorption_at_1_per_μm_eV": 3.81, "onset_above_band_gap_eV": 0.16, "onset_of_direct_absorption_at_10_per_μm_eV": 4.51, "direct_absorption_at_589_nm_per_μm": 0, "efficiency_of_an_ideal_solar_cell_0.5_μm_thick_by_direct_absorption_percent": 0.4}, "structure": {"cell": {"a": 7.074, "b": 7.307, "c": 6.82}, "sites": [["Rb", "8e", 0.25, 0.1622, 0.25], ["O", "8f", 0, 0.0827, 0.5657]], "relaxed_in": "r²SCAN", "starting_structure": "a calculated one from the Alexandria database"}, "ground_state": {"method": "r²SCAN", "program": "dft", "energy_above_hull_meV_per_atom": 0, "magnetic_order": "none"}, "notes_on_the_results": {"notes": ["Every transition is moved up by 1.10 eV, which makes the least direct gap 3.65 eV, as in HSE06. That is also its band gap.", "The transition across r²SCAN's least direct gap, at Γ, is forbidden or nearly so: its Kane energy 2|p|²/m is under 0.01 eV. No transition at that point up to 3.0 eV higher has a mean Kane energy of 1 eV.", "Some polarisation reaches 1 per μm at 3.70 eV, and at 3.97 eV all of them do, a spread of 0.26 eV. By axis, it is first reached at 3.70 eV along a, 3.87 eV along b and 3.97 eV along c.", "Up to 11 eV, the mean ε₂, smoothed by 0.1 eV, has peaks of 1.6 at 4.8 eV, 1.1 at 7.6 eV, 2.3 at 9.4 eV and 4.7 at 10.8 eV."]}, "run_times": {"this_property": ["HSE06 single point with band energies (8 atoms, 64 k-points, bands at 2 k-points): 11 s on 16 vCPUs (Intel Xeon).", "r²SCAN single point with independent-particle optics (8 atoms, 96 k-points, 48-point k-mesh for the optics, 64 bands, k·p interpolation between the k-points): 22 s on 4 vCPUs (Intel Xeon).", "r²SCAN single point with independent-particle optics (8 atoms, 96 k-points, 1 k-point for the optics, 16 empty bands): 9 s on 4 vCPUs (Intel Xeon).", "Together these used 5.0 vCPU-minutes."]}}